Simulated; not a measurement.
{"property": "how strain changes a hop's barrier", "host": "zinc-blende AlAs", "formula": "AlAs", "defect": "an interstitial Ti", "symbol": "Ti_i", "method": "Plane-wave PAW DFT, in a supercell of 256 sites with one k-point away from Γ, Gaussian smearing of 0.01 eV and no symmetry, at 0 K and without vibrations, dispersion or spin–orbit coupling. The starts are the lowest form and the highest saddle of the lowest path for long-range travel that a search with elastic bands had found in r²SCAN, without strain and with an older build. r²SCAN relaxed the atoms to 0.005 eV/Å without strain, and to 0.01 at each strain of the series. The saddle, to twice those forces, came from a minimum-mode search that tested its curvature and order once but not its ends, and was mostly followed by relaxations across that mode and our own Newton steps along it. HSE06 and PBEsol each moved the atoms again, without strain. Each method has its own lattice and elastic constants, and its cutoff's middle is 450 eV in r²SCAN, 390 eV in HSE06 and 390 eV in PBEsol. Each relaxed cell was searched for lower electronic states, with an open shell's net spin held. A strained one starts from the unstrained structure and magnetic order, so another form may come lower under strain. Dipoles come from the stress less the perfect supercell's, averaged over the defect's own symmetry. Charged formation energies have Kumagai and Oba's correction, with r²SCAN's static permittivity and its slope in the strain. Their dipoles take the band edge's own slope, in place of the program's estimated offset. A barrier is a plain difference of energies.", "known_error": "This kind missed its check against measurements. The main methods missed five measured migration volumes, all small, by 93% of their mean size on average. Only one was in a host with a gap, germanium, where r²SCAN has the right sign but over twice the size. No saddle's anisotropy was checked. A migration volume can depend on the supercell's size, mostly in oxides and Ge. In r²SCAN a larger supercell changed 13 of 77 migration volumes by over 10% and 0.5 Å³, with a median of 19% among those. Ten of them were among the 32 in oxides, and two among the five in Ge.", "definitions": "Strain and stress are positive in tension. The conventional cell's a lies along x and its b in the plane of x and y, and tensors are listed as xx, yy, zz, yz, xz and xy. The elastic dipole is minus the formation energy's slope in the strain, with the atoms' chemical potentials fixed. The relaxation volume is that energy's slope in the pressure, where 1 Å³ is 6.24 meV/GPa. It's the crystal's change of volume at a fixed number of sites. An atom's listed neighbours are only its nearest, and may leave out bonds that are over about a tenth longer. A charged defect's values depend on where its electrons go, and have the Fermi level tied to the valence band's top unless they name the conduction band. Where a strain splits either edge, dipoles and slopes take its mean. The barrier is the saddle's energy over the lowest form's, which needn't lie beside it, and leaves out the defect's formation. The migration dipole is the saddle's less the mean over the lowest form's orientations, and a positive migration volume means that pressure raises the barrier. Under biaxial strain the crystal is a film on the named plane with a free face, and under uniaxial stress a bar along the named direction with free sides, both by linear elasticity. Slopes are for the printed orientation under each equivalent plane or direction. The series takes at each sign the one that lowers the energy most, as if the defect could turn, and does so for the form and the saddle separately, so it gives the easiest copy of this hop, which needn't be enough for long-range travel. The barrier's slopes hold only while a strain splits the lowest form's orientations by less than kT.", "notes": ["This charge needn't be the stable one at a given Fermi level."], "host_crystal": {"space_group": "F-43m", "a_b_c_Å": {"r²SCAN": [5.679, 5.679, 5.679], "HSE06": [5.683, 5.683, 5.683], "PBEsol": [5.674, 5.674, 5.674]}, "volume_per_atom_Å3": {"r²SCAN": 22.89, "HSE06": 22.94, "PBEsol": 22.84}, "bulk_modulus_GPa": {"r²SCAN": 76, "HSE06": 76, "PBEsol": 72}, "elastic_constants_in_r²SCAN_GPa": {"C11": 116, "C12": 55, "C44": 58}, "band_gap_eV": {"r²SCAN": 1.81, "HSE06": 2.09, "PBEsol": 1.34}, "gap_under_pressure_meV_per_GPa": {"r²SCAN": -19.6, "HSE06": -21.4, "PBEsol": -23.3}}, "lowest_form": {"charge": 1, "net_spin_μB": 3, "structure_in_r²SCAN": {"point_group_within_0.04_Å": "-43m", "in_words": "One Ti lies between the sites, with 4 Al at 2.64 Å and 6 As at 2.83 Å. The largest moments, in μB, are 1.90 on Ti.", "nearest_atoms_Å": ["Ti 0.00 0.00 0.00", "Al 1.52 -1.52 1.52", "Al -1.52 1.52 1.52", "Al -1.52 -1.52 -1.52", "Al 1.52 1.52 -1.52", "As -2.83 0.00 0.00", "As 0.00 -2.83 0.00", "As 2.83 0.00 0.00", "As 0.00 2.83 0.00", "As 0.00 0.00 2.83", "As 0.00 0.00 -2.83"]}, "Bader_charges_and_volumes_in_r²SCAN": "Ti +0.92 e and 13.0 Å³; the perfect host's Al +2.11 e and 7.2 Å³; the perfect host's As -2.11 e and 38.6 Å³", "elastic_dipole_eV": {"r²SCAN": [4.3, 4.3, 4.3, 0.0, 0.0, 0.0], "HSE06": [4.0, 4.0, 4.0, 0.0, 0.0, 0.0], "PBEsol": [3.1, 3.1, 3.1, 0.0, 0.0, 0.0]}, "relaxation_volume_Å3": {"r²SCAN": 9.1, "HSE06": 8.5, "PBEsol": 7.0}, "relaxation_volume_with_the_Fermi_level_at_the_conduction_band_Å3": {"r²SCAN": 6.0, "HSE06": 5.1, "PBEsol": 3.3}}, "saddle": {"charge": 1, "net_spin_μB": 3, "structure_in_r²SCAN": {"point_group_within_0.04_Å": "3m", "in_words": "One Ti lies between the sites, with 3 As at 2.53 Å and 3 Al at 2.61 Å. The largest moments, in μB, are 1.78 on Ti, 0.11 on As, 0.11 on As and 0.11 on As.", "nearest_atoms_Å": ["Ti 0.00 0.00 0.00", "As -0.68 -2.34 0.68", "As 2.34 0.68 0.68", "As -0.68 0.68 -2.34", "Al 0.87 -0.87 2.30", "Al -2.30 -0.87 -0.87", "Al 0.87 2.30 -0.87"]}, "Bader_charges_and_volumes_in_r²SCAN": "Ti +0.90 e and 14.3 Å³", "elastic_dipole_eV": {"r²SCAN": [9.9, 9.9, 9.9, -1.5, 1.5, 1.5], "HSE06": [9.7, 9.7, 9.7, -1.5, 1.5, 1.5], "PBEsol": [8.6, 8.6, 8.6, -1.2, 1.2, 1.2]}, "relaxation_volume_Å3": {"r²SCAN": 21.0, "HSE06": 20.5, "PBEsol": 19.2}, "relaxation_volume_with_the_Fermi_level_at_the_conduction_band_Å3": {"r²SCAN": 17.9, "HSE06": 17.1, "PBEsol": 15.5}}, "hop": {"largest_moves_between_its_ends": "Ti by (-1.4, 1.4, 1.4) Å", "barrier_eV": {"r²SCAN": 1.96, "HSE06": 1.97, "PBEsol": 1.9}, "migration_dipole_eV": {"r²SCAN": [5.6, 5.6, 5.6, -1.5, 1.5, 1.5], "HSE06": [5.7, 5.7, 5.7, -1.5, 1.5, 1.5], "PBEsol": [5.5, 5.5, 5.5, -1.2, 1.2, 1.2]}, "migration_volume_Å3": {"r²SCAN": 11.9, "HSE06": 12.0, "PBEsol": 12.2}, "slopes_of_the_barrier": {"meV_per_%_of_biaxial_strain": {"(0 0 1), (0 1 0), (1 0 0)": {"r²SCAN": -59, "HSE06": -59, "PBEsol": -55}}, "meV_per_%_of_strain_under_uniaxial_stress": {"[1 1 0], [0 1 -1], [1 0 1]": {"r²SCAN": -45, "HSE06": -45, "PBEsol": -39}, "[1 -1 0], [1 0 -1], [0 1 1]": {"r²SCAN": -13, "HSE06": -13, "PBEsol": -14}}}, "classical_rates_with_an_assumed_prefactor_of_1e13_per_s": {"at_400_°C": {"log10_of_hops_per_s": {"r²SCAN": -1.7, "HSE06": -1.8, "PBEsol": -1.2}, "factor_at_1_GPa_of_pressure": {"r²SCAN": 0.28, "HSE06": 0.28, "PBEsol": 0.27}, "range_of_the_methods_in_decades": 0.6}}}, "agreement_of_the_methods": "Each of the defect's volumes and slopes has 3 methods. Of the 8 that aren't close to zero, they agree on every sign, and their range is a median 10% of the largest size.", "series_in_r²SCAN": {"hydrostatic_pressure": {"volume_change_%": [-1.5, 0.0, 1.5], "pressure_GPa": [1.17, 0.0, -1.1], "lowest_form": {"mean_distance_from_Ti_to_its_4_nearest_Al_Å": [2.63, 2.639, 2.648]}, "saddle": {"mean_distance_from_Ti_to_its_3_nearest_As_Å": [2.517, 2.528, 2.539]}, "barrier_eV": [2.045, 1.96, 1.877]}, "biaxial_strain_on_(0 0 1)_unless_another_is_named": {"strain_%": [-2.0, -1.0, 0.0, 1.0, 2.0], "stress_GPa": [-2.55, -1.23, 0.0, 1.15, 2.24], "volume_change_per_unit_strain": 1.05, "lowest_form": {"mean_distance_from_Ti_to_its_4_nearest_Al_Å": [2.626, 2.633, 2.639, 2.646, 2.652]}, "saddle": {"mean_distance_from_Ti_to_its_3_nearest_As_Å": [2.513, 2.52, 2.528, 2.535, 2.542]}, "barrier_eV": [2.054, 2.013, 1.96, 1.895, 1.819]}, "uniaxial_stress_along_[1 1 0]_unless_another_is_named": {"strain_%": [-1.0, 0.0, 1.0], "stress_GPa": [-1.2, 0.0, 1.15], "volume_change_per_unit_strain": 0.52, "lowest_form": {"mean_distance_from_Ti_to_its_4_nearest_Al_Å": [2.636, 2.639, 2.642]}, "saddle": {"direction": ["[1 -1 0]", null, "[1 1 0]"], "mean_distance_from_Ti_to_its_3_nearest_As_Å": [2.531, 2.528, 2.535]}, "barrier_eV": [1.964, 1.96, 1.914]}}, "run_times": ["r²SCAN relaxation and search for lower states of the perfect supercell, in the DFT code (256 atoms): 180 s on 32 vCPUs (AMD EPYC).", "r²SCAN relaxation and search for lower states, in the DFT code (257 atoms): 638 s on 32 vCPUs (AMD EPYC 9755).", "r²SCAN relaxations and searches for lower states under strain of the perfect supercell, in the DFT code, 4 runs (256 atoms): 453 to 918 s each on 32 vCPUs (AMD EPYC).", "r²SCAN relaxations and searches for lower states under strain, in the DFT code (257 atoms): 3,572 s on 32 vCPUs (Intel Xeon).", "r²SCAN saddle search and search for lower states, in the DFT code (257 atoms): 4,553 s on 32 vCPUs (AMD EPYC).", "r²SCAN saddle searches and searches for lower states under strain, in the DFT code (257 atoms): 11,207 s on 32 vCPUs (AMD EPYC).", "HSE06 relaxation and search for lower states of the perfect supercell, in the DFT code (256 atoms): 62 s on one H200.", "HSE06 relaxation and search for lower states, in the DFT code (257 atoms): 69 s on one H100.", "HSE06 saddle search and search for lower states, in the DFT code (257 atoms): 193 s on one H100.", "PBEsol relaxation and search for lower states of the perfect supercell, in the DFT code (256 atoms): 256 s on 16 vCPUs (AMD EPYC).", "PBEsol relaxation and search for lower states, in the DFT code (257 atoms): 632 s on 16 vCPUs (AMD EPYC 9755).", "PBEsol saddle search and search for lower states, in the DFT code (257 atoms): 1,906 s on 16 vCPUs (AMD EPYC 9755)."]}